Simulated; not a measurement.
{"formula": "Cs2LiGaBi2", "space_group": "Ibam", "property": "effective masses", "method": {"name": "r²SCAN+rVV10 without spin–orbit coupling or phonons, as the bare bands' conductivity masses, averaged over each edge's carriers at 300 K", "program": "The DFT code and BoltzTraP2 26.3.1", "known_error": "In our tests on two lead chalcogenides, of whose gaps spin–orbit coupling takes much, masses without it were about four times the measured ones or more."}, "notes": ["A carrier's mass is the harmonic mean over directions.", "The distance to the next band is the least at one k-point, among the states within 0.1 eV of the edge.", "Coordinates of k are in the reciprocal axes of the conventional cell.", "The remaining notes are on the crystal's structure and ground state.", "Without spin–orbit coupling, the gap in r²SCAN+rVV10 of a compound of Pb, Bi or Po can be far wider than the real one, as it is in PbTe and Bi₂Te₃.", "With spin–orbit coupling a gap in r²SCAN+rVV10 is usually too narrow, so it needn't be nearer the real one than the gap without."], "caution": "Some of these results are doubtful; see the notes after them.", "values": {"electron_mass_mₑ": 0.6, "electron_masses_by_direction_mₑ": {"along c": 0.31, "along a": 0.64, "along b": 4.8}, "electron_density_of_states_mass_mₑ": 1.9, "effective_density_of_conduction_states_at_300_K_per_cm3": 6.5e+19, "conduction_bottom_at": "Γ", "distance_to_the_next_conduction_band_eV": 0.0, "hole_mass_mₑ": 0.54, "hole_masses_by_direction_mₑ": {"along a": 0.27, "along c": 0.62, "along b": 3.6}, "hole_density_of_states_mass_mₑ": 0.77, "effective_density_of_valence_states_at_300_K_per_cm3": 1.7e+19, "valence_top_at": "zone-boundary point k = (0, 1, 0)", "distance_to_the_next_valence_band_eV": 0.09}, "structure": {"cell": {"a": 7.124, "b": 17.186, "c": 7.106}, "sites": [["Cs", "8j", 0.2361, 0.1694, 0], ["Li", "4a", 0, 0, 0.25], ["Ga", "4b", 0.5, 0, 0.25], ["Bi", "8j", 0.226, 0.4129, 0]], "relaxed_in": "r²SCAN+rVV10", "starting_structure": "a calculated one from the Alexandria database"}, "ground_state": {"method": "r²SCAN+rVV10", "program": "dft", "energy_above_hull_meV_per_atom": 0, "magnetic_order": "none"}, "notes_on_the_results": {"notes": ["Spin–orbit coupling, which is left out, takes much of HSE06's gap, so the real masses may be far from these, and even several times lighter.", "Spin–orbit coupling may invert these bands, which would make these masses false.", "The remaining notes are on the crystal's structure and ground state.", "Spin–orbit coupling takes the ground state's density of states at the Fermi level from 0.00 to 0.02 per eV per atom."]}, "run_times": {"this_property": ["r²SCAN+rVV10 single point with band energies, 6 runs (12 atoms, 72 k-points): from 12 s (bands at 26 k-points) to 41 s (bands at 320 k-points) on 16 vCPUs (Intel Xeon), summing to 3.1 min.", "BoltzTraP2, band interpolation and Boltzmann transport (12 atoms, 4 bands, 664 irreducible k-points): 14 s on 4 vCPUs (AMD EPYC).", "Together these used 51 vCPU-minutes."]}}